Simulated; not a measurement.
{"formula": "HfZr2Fe4As4", "space_group": "Pm", "property": "plasma frequency and Fermi velocity", "method": {"name": "r²SCAN", "program": "The DFT code and BoltzTraP2 26.3.1", "known_error": "In our tests on 28 metals, its plasma frequencies missed the measured ones by 13% in the median and were mostly too high, most of all in the magnets Fe and FeSn, at 1.7 and 2.6 times the measured."}, "notes": ["BoltzTraP2 interpolated the bands from 2976 irreducible k-points. The sums over the Fermi surface are at 300 K, without spin–orbit coupling. The plasma frequency is Drude's, unscreened. All electrons are taken to have one mean free path λ, which isn't calculated. Correlations that make electrons heavier are left out.", "These are the figures of the magnetic order that is given, and can change much with that order.", "The remaining notes are on the crystal's structure and ground state.", "r²SCAN puts the magnetic metals Cr, Fe and Co too low in energy beside many of their compounds, so one that has been made can seem unstable, most of all where that element is among its competing phases.", "r²SCAN can give a metal moments that are too large, or that the real one lacks, and can choose the wrong order."], "structure": {"cell": {"a": 6.518, "b": 3.711, "c": 7.62, "beta": 89.78}, "sites": [["Hf", "1a", 0, 0, 0], ["Zr", "1a", 0.4914, 0, 0.843], ["Zr", "1b", 0.5865, 0.5, 0.4952], ["Fe", "1a", 0.4396, 0, 0.2279], ["Fe", "1a", 0.9191, 0, 0.6187], ["Fe", "1b", 0.1767, 0.5, 0.7201], ["Fe", "1b", 0.6712, 0.5, 0.1244], ["As", "1a", 0.2767, 0, 0.5204], ["As", "1a", 0.8181, 0, 0.3074], ["As", "1b", 0.2906, 0.5, 0.0545], ["As", "1b", 0.7988, 0.5, 0.8105]], "relaxed_in": "r²SCAN", "starting_structure": "a calculated one from the Open Quantum Materials Database"}, "values": {"plasma_frequency_eV": 1.04, "rms_fermi_velocity_1e5_m_per_s": 1.63, "resistivity_times_mean_free_path_1e-16_ohm_m2": 80.0, "lowest_plasma_frequency_eV": 0.76, "highest_plasma_frequency_eV": 1.2, "resistivity_times_mean_free_path_along_best_axis_1e-16_ohm_m2": 62.6, "resistivity_times_mean_free_path_along_worst_axis_1e-16_ohm_m2": 131}, "ground_state": {"method": "r²SCAN", "program": "dft", "energy_above_hull_meV_per_atom": 95, "magnetic_order": "antiferromagnetic"}, "notes_on_the_results": {"notes": ["The plasma frequency is 1.20 eV along b, 1.09 at 6° from the normal to the bc plane and 0.76 at 6° from c, with a root mean square of 1.04. On their own k-mesh, these sums have 0.26 states per eV and atom at the Fermi level.", "The resistivity times λ is 62.6 × 10⁻¹⁶ Ω m² along b, 72.2 at 5° from the normal to the bc plane and 131 at 5° from c, with a harmonic mean of 80.0."]}, "run_times": {"this_property": ["r²SCAN single point with band energies, 18 runs (22 atoms, 240 k-points, spin-polarised): from 2.2 min (bands at 65 k-points) to 15 min (bands at 320 k-points) on 16 vCPUs (Intel Xeon), summing to 2.7 h.", "BoltzTraP2, band interpolation and Boltzmann transport, 5 runs (22 atoms, 16 bands): from 2 s (154 irreducible k-points) to 42 s (2,976 irreducible k-points) on 4 vCPUs (AMD EPYC), summing to 61 s.", "Together these used 44 vCPU-hours."]}}